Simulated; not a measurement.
{"formula": "Ac3WO7", "space_group": "Cmcm", "property": "relaxed structure and formation energy", "method": {"name": "r²SCAN+U (U = 3 eV on W)", "program": "dft", "known_error": "On oxides and halides with a U in our tests, it missed measured formation enthalpies by 0.03 eV per atom and volumes by 1% on average."}, "notes": ["The values with spin–orbit coupling rest on a further run, with no atom moved and the spins started along c. All the others leave it out.", "The hull is built from a list of measured and predicted phases of these elements, in the same method. Most of those were relaxed by a learned potential and then loosely by DFT, which in a few left the potential's cell as it was.", "The energies of the metals with a U, and of O₂, F₂ and Cl₂, each have a shift that is fitted to measured formation enthalpies.", "A label such as Ac1 counts that element's sites, in the structure's order.", "The formation energy is relative to fcc Ac, W's fitted energy and O₂'s fitted energy.", "Our list of phases has no other structure of this formula, so none was compared.", "Actinium has no stable isotope, so this crystal is radioactive.", "The formation energy isn't corrected for spin–orbit coupling.", "The gap in r²SCAN+U may be too narrow, but a U on Mo or W can also open a gap in a crystal that is really a metal.", "The magnetic orders were compared without spin–orbit coupling, which is strong on W, and can change which is lowest.", "r²SCAN+U can choose the wrong magnetic order, or give one to a crystal that really has none.", "A U can give moments to a compound with one d electron that really has none, as it does the metal SrVO₃, and VO₂, whose ions really pair."], "caution": "Some of these results are doubtful; see the notes after them.", "structure": {"cell": {"a": 7.953, "b": 11.353, "c": 8.01}, "sites": [["Ac", "4a", 0, 0, 0], ["Ac", "8g", 0.2343, 0.2662, 0.25], ["W", "4b", 0, 0.5, 0], ["O", "4c", 0, 0.1314, 0.25], ["O", "4c", 0, 0.4461, 0.25], ["O", "4c", 0, 0.8702, 0.25], ["O", "16h", 0.1845, 0.3836, 0.5242]], "relaxed_in": "r²SCAN+U (U = 3 eV on W)", "before_relaxation": {"source": "a calculated one from the Alexandria database", "space_group": "Cmcm", "cell": {"a": 8.02, "b": 11.417, "c": 8.068}, "sites": [["Ac", "4a", 0, 0, 0], ["Ac", "8g", 0.2349, 0.2656, 0.25], ["W", "4b", 0, 0.5, 0], ["O", "4c", 0, 0.1323, 0.25], ["O", "4c", 0, 0.4458, 0.25], ["O", "4c", 0, 0.8705, 0.25], ["O", "16h", 0.1862, 0.3821, 0.5247]]}}, "values": {"formation_energy_eV_per_atom": -3.303, "energy_above_hull_meV_per_atom": 41, "band_gap_eV": 1.61, "gap_is_direct": false, "least_direct_gap_eV": 1.84, "density_g_per_cm3": 8.97, "volume_Å3_per_atom": 16.44, "magnetic_order": "antiferromagnetic", "kind_of_order_is_decided_in_this_method": true, "net_moment_μB_per_formula_unit": 0.0, "band_gap_with_spin_orbit_eV": 1.52, "dimensions_of_bonding": 3, "is_polar": false, "nearest_neighbours_Å": {"W–O": 1.98, "Ac–O": 2.41}, "neighbours": {"Ac1": "8 O (2 at 2.49, 2 at 2.50 and 4 at 2.84 Å) [distorted AcO₈ cube]", "Ac2": "7 O at 2.41 to 2.76 Å", "W": "6 O (4 at 1.98 and 2 at 2.09 Å) [WO₆ octahedron, angles 84 to 96°]", "O1 and O3": "4 Ac at 2.41 to 2.50 Å", "O2": "2 W at 2.09 Å (146° apart) and 2 Ac at 2.76 Å", "O4": "1 W at 1.98 Å and 3 Ac (1 at 2.57, 1 at 2.60 and 1 at 2.84 Å)"}, "shortest_distances_of_other_pairs_Å": {"Ac–Ac": 3.73, "Ac–W": 3.81}, "lowest_mixture_of_other_formulas": [{"formula": "Ac2WO6", "space_group": "P2_12_12_1", "share_of_atoms": 0.682, "formation_energy_eV_per_atom": -3.266, "structure_is_by_analogy": true}, {"formula": "Ac2O3", "space_group": "P-3m1", "share_of_atoms": 0.303, "formation_energy_eV_per_atom": -3.688, "structure_is_from": "the Materials Project"}, {"formula": "W", "share_of_atoms": 0.015}], "energy_above_that_mixture_meV_per_atom": 41}, "notes_on_the_results": {"notes": ["DFT reaches this structure both by itself and after a learned potential has taken the relaxation's first steps. No distortion of lower symmetry was looked for, except any that an order of spins or orbitals brings, so the crystal may be unstable against one.", "Through its 8 O, Ac1 shares edges with 10 Ac and 2 W. Through its 7 O, Ac2 shares edges with 7 Ac and 2 W, and corners with 1 Ac and 2 W. Through its 6 O, W shares edges with 6 Ac, and corners with 4 Ac and 2 W (W–O–W 146°).", "The lowest calculated mixture of competing phases rests on the fitted energy of W, with which that metal's compounds are usually off by 0.1 eV for each of its atoms, and seldom by over 0.3. Alloys and other metal-rich compounds of W are left out in r²SCAN+U, and one of them might lower the mixture.", "Occupations of the d shells' natural orbitals, out of 1 for each spin, with U = 3 eV on W: W, majority 0.98, 0.39, 0.35, 0.27 × 2 and minority 0.37, 0.35, 0.25 × 2, 0.19.", "The electrons with a U may settle in several states, and this is the lowest that a search found in this cell.", "The band gap is indirect, from the zone-boundary point k = (0, 0, 0.5) to Γ. The least direct gap lies at Γ. Here k is in the reciprocal axes of the conventional cell."]}, "run_times": {"relaxation_and_ground_state": ["The learned potential PET-MAD, first guess at the structure, which DFT may not use (22 atoms): 10 s on 4 vCPUs (AMD EPYC).", "r²SCAN+U single point, 17 runs: from 49 s (22 atoms, 16 k-points, light settings) to 5.7 min (22 atoms, 36 k-points, spin-polarised) on 4 vCPUs (Intel Xeon), summing to 41 min.", "r²SCAN+U single point, 7 runs (spin-polarised): from 32 s (44 atoms, 18 k-points, light settings) to 1.8 min (22 atoms, 36 k-points) on 16 vCPUs, summing to 7.9 min.", "r²SCAN+U search for the lowest filling of the orbitals, 3 runs (22 atoms, 8 k-points, spin-polarised, light settings): 58 s to 12 min each on 4 vCPUs (Intel Xeon), summing to 22 min.", "r²SCAN+U relaxation, 2 runs (22 atoms, spin-polarised): 84 s (16 k-points, 5 steps) and 8.5 min (60 k-points, 12 steps) on 16 vCPUs (Intel Xeon).", "r²SCAN+U single point with band energies, 3 runs (22 atoms, spin-polarised): from 49 s (16 k-points, bands at 12 k-points) to 3.5 min (128 k-points, bands at 66 k-points) on 16 vCPUs (Intel Xeon), summing to 5.9 min.", "r²SCAN+U+SOC single point with band energies (22 atoms, 16 k-points, bands at 12 k-points): 5.6 min on 16 vCPUs (Intel Xeon).", "Together these used 12 vCPU-hours."]}}